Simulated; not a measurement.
{"formula": "Sn2(SO4)3", "space_group": "P-1", "property": "effective masses", "method": {"name": "r²SCAN without spin–orbit coupling or phonons, as the bare bands' conductivity masses, averaged over each edge's carriers at 300 K", "program": "The DFT code and BoltzTraP2 26.3.1", "known_error": "In our tests against HSE06 with spin–orbit coupling, r²SCAN's mean masses were 8% off for the electrons of 12 semiconductors and 13% off for the holes of nine, which were mostly too light."}, "notes": ["A carrier's mass is the harmonic mean over directions.", "The distance to the next band is the least at one k-point, among the states within 0.1 eV of the edge.", "Values are capped at 50 mₑ. A heavier mass is only rough, and the interpolation's noise can make it far too light.", "Coordinates of k are in the reciprocal axes of the conventional cell.", "The remaining notes are on the crystal's structure and ground state.", "The gap in r²SCAN is typically 20 to 30% too narrow, by our tests."], "values": {"electron_mass_mₑ": 2.7, "electron_masses_by_direction_mₑ": {"at 15° from c": 1.6, "at 15° from the normal to the bc plane": 3.1, "at 8° from b": 6.3}, "electron_mass_within_layers_mₑ": 2.2, "electron_density_of_states_mass_mₑ": 4.1, "effective_density_of_conduction_states_at_300_K_per_cm3": 2.1e+20, "conduction_bottom_at": "near k = (0.1, −0.16, 0.1)", "distance_to_the_next_conduction_band_eV": 0.1, "hole_mass_mₑ": 2.5, "hole_masses_by_direction_mₑ": {"at 18° from the normal to the ab plane": 1.1, "at 19° from a": 3.6, "normal to the ac plane": "over 50"}, "hole_mass_within_layers_mₑ": 1.7, "hole_density_of_states_mass_mₑ": 4.4, "effective_density_of_valence_states_at_300_K_per_cm3": 2.3e+20, "valence_top_at": "zone-boundary point k = (0.5, 0, 0.5)", "distance_to_the_next_valence_band_eV": 0.22}, "structure": {"cell": {"a": 4.866, "b": 8.196, "c": 12.192, "alpha": 89.03, "beta": 86.52, "gamma": 73.25}, "sites": [["Sn", "1a", 0, 0, 0], ["Sn", "1b", 0, 0, 0.5], ["Sn", "2i", 0.2101, 0.4787, 0.2439], ["S", "2i", 0.1388, 0.8433, 0.7501], ["S", "2i", 0.3689, 0.2855, 0.5146], ["S", "2i", 0.3654, 0.2787, 0.9579], ["O", "2i", 0.0436, 0.7011, 0.7125], ["O", "2i", 0.0585, 0.0676, 0.1566], ["O", "2i", 0.109, 0.9748, 0.6613], ["O", "2i", 0.1951, 0.3579, 0.6108], ["O", "2i", 0.2065, 0.3582, 0.0564], ["O", "2i", 0.2795, 0.1391, 0.4688], ["O", "2i", 0.2917, 0.1146, 0.9339], ["O", "2i", 0.3139, 0.7768, 0.0243], ["O", "2i", 0.3248, 0.7912, 0.4511], ["O", "2i", 0.3217, 0.3847, 0.8609], ["O", "2i", 0.3746, 0.4025, 0.4241], ["O", "2i", 0.4346, 0.7893, 0.7814]], "relaxed_in": "r²SCAN", "starting_structure": "a calculated one from the Open Quantum Materials Database"}, "ground_state": {"method": "r²SCAN", "program": "dft", "energy_above_hull_meV_per_atom": 1, "magnetic_order": "none"}, "notes_on_the_results": {"notes": ["Holes, whose edge lies at the zone-boundary point k = (0.5, 0, 0.5): 1.11 mₑ at 18° from the normal to the ab plane, 3.60 at 19° from a and 230 normal to the ac plane, with a harmonic mean of 2.53. Within the layers the mass runs from 1.11 mₑ at 18° from the normal to the ab plane to 3.60 at 18° from a, with a harmonic mean of 1.69. Their density-of-states mass, with all bands and valleys, is 4.43 mₑ. At the edge's own wavevector, the next band lies 0.44 eV lower. Among the states within 0.1 eV of the edge, that vertical distance falls to about 0.22 eV."]}, "run_times": {"this_property": ["r²SCAN single point with band energies, 6 runs (34 atoms, 24 k-points): from 9 s (bands at 2 k-points) to 51 s (bands at 320 k-points) on 16 vCPUs (AMD EPYC), summing to 3.5 min.", "BoltzTraP2, band interpolation and Boltzmann transport (34 atoms, 4 bands, 575 irreducible k-points): 6 s on 4 vCPUs (AMD EPYC).", "Together these used 56 vCPU-minutes."]}}